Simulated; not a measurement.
{"formula": "Ho4TiO4Se4", "space_group": "C2/m", "property": "effective masses", "method": {"name": "r²SCAN without spin–orbit coupling or phonons, as the bare bands' conductivity masses, averaged over each edge's carriers at 300 K", "program": "Our DFT code and BoltzTraP2 26.3.1"}, "notes": ["A carrier's mass is the harmonic mean over directions.", "The distance to the next band is the least at one k-point, among the states within 0.1 eV of the edge.", "Real 4f levels, which are left out, can lie within the gap, and then take the place of a band edge.", "Coordinates of k are in the reciprocal axes of the conventional cell.", "The remaining notes are on the crystal's structure and ground state.", "Ho is calculated as trivalent, with its 4f electrons held in the core, so their moment and levels are left out. Its PAW file is pslibrary's, regenerated with an added f projector that was set by agreement with VASP."], "caution": "Some of these results are doubtful; see the notes after them.", "values": {"electron_mass_mₑ": 0.55, "electron_masses_by_direction_mₑ": {"along b": 0.21, "at 9° from the normal to the bc plane": 1.9, "at 9° from c": 14}, "electron_density_of_states_mass_mₑ": 1.3, "effective_density_of_conduction_states_at_300_K_per_cm3": 3.5e+19, "conduction_bottom_at": "Γ", "distance_to_the_next_conduction_band_eV": 1.19, "hole_mass_mₑ": 0.61, "hole_masses_by_direction_mₑ": {"along b": 0.24, "along a": 1.4, "normal to the ab plane": 10}, "hole_density_of_states_mass_mₑ": 1.6, "effective_density_of_valence_states_at_300_K_per_cm3": 5e+19, "valence_top_at": "zone-boundary point k = (1, 0, −0.5)", "distance_to_the_next_valence_band_eV": 0.1}, "structure": {"cell": {"a": 15.586, "b": 3.693, "c": 9.56, "beta": 117.79}, "sites": [["Ho", "4i", 0.2224, 0, 0.3286], ["Ho", "4i", 0.4739, 0, 0.6676], ["Ti", "2a", 0, 0, 0], ["O", "4i", 0.0526, 0, 0.2242], ["O", "4i", 0.317, 0, 0.5893], ["Se", "4i", 0.1164, 0, 0.6336], ["Se", "4i", 0.3767, 0, 0.9842]], "relaxed_in": "r²SCAN", "starting_structure": "a calculated one from the Open Quantum Materials Database"}, "ground_state": {"method": "r²SCAN", "program": "our DFT code", "energy_above_hull_meV_per_atom": 0, "magnetic_order_without_4f_moments": "none"}, "notes_on_the_results": {"notes": ["The gap of these bands, 0.56 eV, is well under HSE06's, 1.10, so a light band's mass is probably too light.", "The remaining notes are on the crystal's structure and ground state.", "At its size, the gap in r²SCAN is typically 20 to 40% too narrow, by our tests, and can be under half the real one."], "on_the_method": {"known_error": "These bands' gap is far from HSE06's, which our tests don't cover, and a light band's mass can then be off by a factor of two or more."}}, "run_times": {"this_property": ["Our DFT code, r²SCAN single point with band energies, 6 runs (13 atoms, 108 k-points): from 11 s (bands at 33 k-points) to 41 s (bands at 320 k-points) on 16 vCPUs (Intel Xeon), summing to 2.4 min.", "Our DFT code, r²SCAN single point with band energies (13 atoms, 108 k-points, bands at 1 k-point): 41 s on 4 vCPUs (Intel Xeon).", "BoltzTraP2, band interpolation and Boltzmann transport (13 atoms, 5 bands, 610 irreducible k-points): 31 s on 4 vCPUs (Intel Xeon).", "Together these used 43 vCPU-minutes."]}}